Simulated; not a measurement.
{"formula": "PaSi2", "space_group": "P6/mmm", "property": "relaxed structure and formation energy", "method": {"name": "r²SCAN", "program": "dft", "known_error": "On compounds of Pa to Cm in our tests, with or without rVV10, it missed over 50 measured formation enthalpies by 0.07 to 0.08 eV per atom and 147 volumes by 2.2% on average. Its competing phases and elements may have used any of our builds. Put on one zero, their energies agreed within 0.13 meV per atom in nine of ten, but about one magnetic run in fifty ended in another state."}, "notes": ["A learned potential took the relaxation's first steps, and DFT finished it. No distortion of lower symmetry was looked for, except any that an order of spins or orbitals brings, so the crystal may be unstable against one.", "The values with spin–orbit coupling rest on a further run, with no atom moved. All the others leave it out. With Pa to Cm we haven't tested the coupling's effect on the formation energy against measurement, and it can differ much between functionals and between programs.", "The hull is built from a list of measured and predicted phases of these elements, in the same method. Most of those were relaxed by a learned potential and then loosely by DFT, which in a few left the potential's cell as it was.", "In our tests the cohesive energies of Th to Cm missed by up to 1 eV per atom.", "The states at the Fermi level are averaged over about 0.1 eV.", "Few compounds of Pa have been made, so a missing competing phase is likelier than usual.", "Protactinium has no stable isotope, so this crystal is radioactive.", "DFT can miss strong correlation in the 5f bands of protactinium, so the real states at the Fermi level may be quite different."], "caution": "Some of these results are doubtful; see the notes after them.", "values": {"formation_energy_eV_per_atom": -0.524, "energy_above_hull_meV_per_atom": 0, "cohesive_energy_eV_per_atom": 5.76, "band_gap_eV": 0.0, "states_at_fermi_level_per_eV_per_atom": 0.93, "unenhanced_sommerfeld_coefficient_mJ_per_K2_per_mol_of_atoms": 2.2, "density_g_per_cm3": 8.62, "volume_Å3_per_atom": 18.44, "magnetic_order": "none", "formation_energy_with_spin_orbit_eV_per_atom": -0.547, "band_gap_with_spin_orbit_eV": 0.0, "states_at_fermi_level_with_spin_orbit_per_eV_per_atom": 0.99, "dimensions_of_bonding": 3, "is_polar": false, "nearest_neighbours_Å": {"Si–Si": 2.33, "Pa–Si": 3.05}, "neighbours": {"Pa": "12 Si at 3.05 Å", "Si": "3 Si at 2.33 Å and 6 Pa at 3.05 Å"}, "shortest_distances_of_other_pairs_Å": {"Pa–Pa": 3.92}, "lowest_mixture_of_other_formulas": [{"formula": "PaSi3", "space_group": "Pm-3m", "share_of_atoms": 0.533, "formation_energy_eV_per_atom": -0.343, "structure_is_from": "the Materials Project"}, {"formula": "Pa3Si4", "space_group": "Immm", "share_of_atoms": 0.467, "formation_energy_eV_per_atom": -0.501, "structure_is_from": "Alexandria"}], "energy_above_that_mixture_meV_per_atom": -107}, "structure": {"cell": {"a": 4.035, "c": 3.925}, "sites": [["Pa", "1a", 0, 0, 0], ["Si", "2d", "1/3", "2/3", 0.5]], "relaxed_in": "r²SCAN", "before_relaxation": {"source": "a calculated one, made by putting other elements into a structure from the Materials Project or the Crystallography Open Database and relaxing it with the learned potential PET-OMat", "space_group": "P6/mmm", "cell": {"a": 4.064, "c": 3.904}, "sites": [["Pa", "1a", 0, 0, 0], ["Si", "2d", "1/3", "2/3", 0.5]]}}, "notes_on_the_results": {"notes": ["The formation energy is relative to tetragonal Pa and diamond Si.", "Another structure of this formula, one built by analogy with a form of PuSi₂, in space group I4_1/amd, lies 2 meV per atom above the crystal, which counts as a tie, and has nearly the same volume.", "The relaxed crystal is itself among the listed phases, one built by analogy with a form of PuSi₂.", "No lower state came from starting with parallel or opposed spins."]}, "run_times": {"relaxation_and_ground_state": ["r²SCAN single point, 11 runs: from 5 s (3 atoms, 10×10×10 k-mesh, light settings) to 13 s (6 atoms, 500 k-points, spin-polarised, light settings) on 4 vCPUs (Intel Xeon), summing to 81 s.", "r²SCAN relaxation (3 atoms, 810 k-points, 5 steps): 8 s on 4 vCPUs (Intel Xeon).", "r²SCAN relaxation (3 atoms, 17×17×17 k-mesh, 4 steps): 14 s on 16 vCPUs (Intel Xeon).", "r²SCAN single point with band energies (3 atoms, 10×10×10 k-mesh, bands at 288 k-points): 8 s on 4 vCPUs (Intel Xeon).", "r²SCAN single point with density of states (3 atoms, 2,940 k-points): 13 s on 4 vCPUs (Intel Xeon).", "r²SCAN+SOC single point with density of states (3 atoms, 2,940 k-points): 20 s on 16 vCPUs (Intel Xeon).", "Together these used 16 vCPU-minutes."]}}